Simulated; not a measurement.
{"formula": "K3Ce2AcSe6", "space_group": "C2/m", "property": "band gap", "method": {"name": "HSE06, without phonons or spin–orbit coupling", "program": "dft", "known_error": "We have no test on such magnets, and in our tests on 44 magnetic insulators of 3d metals HSE06 missed the measured gap by 0.7 eV on average."}, "notes": ["Spin–orbit coupling, which is left out, splits a partly filled f shell, and may change this gap markedly.", "Coordinates of k are in the reciprocal axes of the conventional cell.", "The remaining notes are on the crystal's structure and ground state.", "r²SCAN leaves the 4f electron of trivalent Ce at the Fermi level, which can make an insulator a metal. A partly filled 4f shell has several states in r²SCAN, and a calculation can end in one that is up to 0.1 eV per atom above the lowest.", "r²SCAN+rVV10 can choose the wrong magnetic order, or give one to a crystal that really has none."], "caution": "The crystal's structure or ground state is in some doubt; see the notes after the results.", "structure": {"cell": {"a": 7.673, "b": 13.293, "c": 7.97, "beta": 108.78}, "sites": [["K", "2a", 0, 0, 0], ["K", "4g", 0, 0.3344, 0], ["Ce", "4h", 0, 0.1668, 0.5], ["Ac", "2d", 0, 0.5, 0.5], ["Se", "4i", 0.2294, 0, 0.7168], ["Se", "8j", 0.244, 0.3284, 0.7164]], "relaxed_in": "r²SCAN+rVV10", "starting_structure": "a calculated one from the Alexandria database"}, "values": {"band_gap_eV": 3.11, "gap_type": "indirect", "valence_top_at": "Γ", "conduction_bottom_at": "zone-boundary point k = (0, 1, 0)", "least_direct_gap_eV": 3.31, "least_direct_gap_at": "zone-boundary point k = (0, 1, 0)", "band_gap_with_spin_orbit_eV": null}, "ground_state": {"method": "r²SCAN+rVV10", "program": "dft", "energy_above_hull_meV_per_atom": 4, "band_gap_eV": 1.08, "band_gap_with_spin_orbit_eV": 1.02, "magnetic_order": "antiferromagnetic", "kind_of_order_is_decided_in_this_method": false}, "notes_on_the_results": {"notes": ["HSE06 with spin–orbit coupling isn't set up here for magnets. The change that the coupling makes in r²SCAN+rVV10 would leave a gap of 3.05 eV, but what it does to this partly filled shell there needn't hold in HSE06.", "The remaining notes are on the crystal's structure and ground state.", "The magnetic order is undecided, since the lowest states are too close to rank with confidence.", "The gap depends on the order: in r²SCAN+rVV10 and on the same k-points, another state, with a net moment of 2.0 μB per formula unit, has a gap that is 0.12 eV narrower."]}, "run_times": {"this_property": ["HSE06 single point with band energies (12 atoms, 18 k-points, bands at 6 k-points, spin-polarised): 6.0 min on 32 vCPUs (Intel Xeon)."]}}